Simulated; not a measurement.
{"formula": "Y5W2O12", "space_group": "C2/m", "property": "infrared spectrum", "method": {"name": "r²SCAN+U (U = 3 eV on W), from the harmonic vibrations at Γ and the Born charges, with those charges from Berry phases, and with the electronic permittivity in HSE06", "program": "dft", "known_error": "In our tests of r²SCAN on 200 measured infrared and Raman lines of 41 crystals, half of the frequencies were within 1.6% and nine in ten within 7%, soft ones worst, but no intensity was compared with a measurement; none of those tests was on a magnet."}, "notes": ["In our tests HSE06's electronic permittivity was 5% below the measured one in MnO, and 7 to 25% below PBEsol+U's in four oxides.", "By symmetry, the optical modes are 15Ag + 12Bg, seen in Raman spectra alone; and 11Au + 16Bu, seen in infrared spectra alone.", "Only a few kinds of bond are examined in naming a mode's motion, so it may also stretch others.", "The lines are at their harmonic, transverse frequencies, and a negative one is imaginary. Stability away from Γ wasn't calculated. Intensities are areas, averaged over directions and for a mole of the formula as it's written. A relative one has the largest as 100, and is null where symmetry forbids the line. Brackets give the direction of the field that is absorbed. Only the main shares of the kinetic energy are given.", "The values leave out spin–orbit coupling.", "The remaining notes are on the crystal's structure and ground state.", "r²SCAN+U can choose the wrong magnetic order, or give one to a crystal that really has none.", "A U works against bonds between atoms of Mo or W, and favours moments in their place: in our tests with r²SCAN, it removed the pairs of MoO₂'s measured structure, and took the real La₂Mo₂O₇ from 9 to 67 meV per atom above the hull. This crystal has such bonds, so its energy above the hull is probably too high."], "caution": "Some of these results are doubtful; see the notes after them.", "values": {"infrared_active_lines": 27, "strongest_line_cm-1": null, "as_calculated_for_the_unstable_structure": {"strongest_line_cm-1": null, "its_intensity_km_per_mol": null, "total_intensity_km_per_mol": 41956, "highest_polar_longitudinal_frequency_cm-1": 839, "lines": [{"frequency_cm-1": -878, "symmetry": "Au (∥ b)", "relative_intensity": 100, "raman_active": false, "kinetic_energy": "O 100%", "motion": "stretches W–O"}, {"frequency_cm-1": 100, "symmetry": "Au (∥ b)", "relative_intensity": 0, "raman_active": false, "kinetic_energy": "Y 47%, W 42%"}, {"frequency_cm-1": 109, "symmetry": "Bu (⊥ b)", "relative_intensity": 0, "raman_active": false, "kinetic_energy": "Y 64%, W 28%"}, {"frequency_cm-1": 128, "symmetry": "Bg", "relative_intensity": null, "raman_active": true, "kinetic_energy": "Y 57%, W 39%"}, {"frequency_cm-1": 136, "symmetry": "Ag", "relative_intensity": null, "raman_active": true, "kinetic_energy": "Y 88%"}, {"frequency_cm-1": 139, "symmetry": "Bu (⊥ b)", "relative_intensity": 0, "raman_active": false, "kinetic_energy": "Y 66%, W 27%"}, {"frequency_cm-1": 157, "symmetry": "Bg", "relative_intensity": null, "raman_active": true, "kinetic_energy": "W 90%"}, {"frequency_cm-1": 158, "symmetry": "Au (∥ b)", "relative_intensity": 0, "raman_active": false, "kinetic_energy": "Y 93%"}, {"frequency_cm-1": 170, "symmetry": "Ag", "relative_intensity": null, "raman_active": true, "kinetic_energy": "Y 86%"}, {"frequency_cm-1": 179, "symmetry": "Au (∥ b)", "relative_intensity": 0, "raman_active": false, "kinetic_energy": "Y 90%"}, {"frequency_cm-1": 186, "symmetry": "Bg", "relative_intensity": null, "raman_active": true, "kinetic_energy": "Y 47%, W 44%"}, {"frequency_cm-1": 186, "symmetry": "Bu (⊥ b)", "relative_intensity": 0, "raman_active": false, "kinetic_energy": "Y 95%"}, {"frequency_cm-1": 192, "symmetry": "Ag", "relative_intensity": null, "raman_active": true, "kinetic_energy": "O 54%, Y 46%"}, {"frequency_cm-1": 203, "symmetry": "Ag", "relative_intensity": null, "raman_active": true, "kinetic_energy": "Y 80%, O 16%"}, {"frequency_cm-1": 204, "symmetry": "Bu (⊥ b)", "relative_intensity": 0, "raman_active": false, "kinetic_energy": "Y 58%, O 38%"}, {"frequency_cm-1": 227, "symmetry": "Bg", "relative_intensity": null, "raman_active": true, "kinetic_energy": "O 88%"}, {"frequency_cm-1": 230, "symmetry": "Bu (⊥ b)", "relative_intensity": 3, "raman_active": false, "kinetic_energy": "Y 71%, O 23%"}, {"frequency_cm-1": 253, "symmetry": "Ag", "relative_intensity": null, "raman_active": true, "kinetic_energy": "Y 76%, O 19%"}, {"frequency_cm-1": 260, "symmetry": "Bu (⊥ b)", "relative_intensity": 4, "raman_active": false, "kinetic_energy": "Y 71%, O 22%"}, {"frequency_cm-1": 263, "symmetry": "Bg", "relative_intensity": null, "raman_active": true, "kinetic_energy": "Y 68%, O 21%"}, {"frequency_cm-1": 277, "symmetry": "Bu (⊥ b)", "relative_intensity": 6, "raman_active": false, "kinetic_energy": "O 73%, Y 18%"}, {"frequency_cm-1": 285, "symmetry": "Au (∥ b)", "relative_intensity": 0, "raman_active": false, "kinetic_energy": "O 99%"}, {"frequency_cm-1": 295, "symmetry": "Au (∥ b)", "relative_intensity": 3, "raman_active": false, "kinetic_energy": "O 95%"}, {"frequency_cm-1": 299, "symmetry": "Bu (⊥ b)", "relative_intensity": 1, "raman_active": false, "kinetic_energy": "O 54%, Y 30%, W 16%"}, {"frequency_cm-1": 306, "symmetry": "Au (∥ b)", "relative_intensity": 6, "raman_active": false, "kinetic_energy": "O 84%"}, {"frequency_cm-1": 312, "symmetry": "Bg", "relative_intensity": null, "raman_active": true, "kinetic_energy": "O 95%"}, {"frequency_cm-1": 313, "symmetry": "Ag", "relative_intensity": null, "raman_active": true, "kinetic_energy": "W 86%"}, {"frequency_cm-1": 335, "symmetry": "Au (∥ b)", "relative_intensity": 6, "raman_active": false, "kinetic_energy": "O 88%"}, {"frequency_cm-1": 343, "symmetry": "Bg", "relative_intensity": null, "raman_active": true, "kinetic_energy": "O 91%"}, {"frequency_cm-1": 353, "symmetry": "Bu (⊥ b)", "relative_intensity": 5, "raman_active": false, "kinetic_energy": "O 72%, Y 25%"}, {"frequency_cm-1": 359, "symmetry": "Ag", "relative_intensity": null, "raman_active": true, "kinetic_energy": "O 98%"}, {"frequency_cm-1": 364, "symmetry": "Au (∥ b)", "relative_intensity": 0, "raman_active": false, "kinetic_energy": "O 99%"}, {"frequency_cm-1": 373, "symmetry": "Bg", "relative_intensity": null, "raman_active": true, "kinetic_energy": "O 98%"}, {"frequency_cm-1": 383, "symmetry": "Au (∥ b)", "relative_intensity": 0, "raman_active": false, "kinetic_energy": "O 97%"}, {"frequency_cm-1": 387, "symmetry": "Ag", "relative_intensity": null, "raman_active": true, "kinetic_energy": "O 93%"}, {"frequency_cm-1": 392, "symmetry": "Bu (⊥ b)", "relative_intensity": 8, "raman_active": false, "kinetic_energy": "O 93%"}, {"frequency_cm-1": 399, "symmetry": "Bg", "relative_intensity": null, "raman_active": true, "kinetic_energy": "O 99%"}, {"frequency_cm-1": 424, "symmetry": "Bu (⊥ b)", "relative_intensity": 5, "raman_active": false, "kinetic_energy": "O 95%"}, {"frequency_cm-1": 428, "symmetry": "Ag", "relative_intensity": null, "raman_active": true, "kinetic_energy": "O 96%"}, {"frequency_cm-1": 431, "symmetry": "Bg", "relative_intensity": null, "raman_active": true, "kinetic_energy": "O 98%", "motion": "stretches W–O"}, {"frequency_cm-1": 464, "symmetry": "Au (∥ b)", "relative_intensity": 5, "raman_active": false, "kinetic_energy": "O 99%", "motion": "stretches W–O"}, {"frequency_cm-1": 464, "symmetry": "Ag", "relative_intensity": null, "raman_active": true, "kinetic_energy": "O 97%"}, {"frequency_cm-1": 469, "symmetry": "Bu (⊥ b)", "relative_intensity": 2, "raman_active": false, "kinetic_energy": "O 93%", "motion": "stretches W–O"}, {"frequency_cm-1": 472, "symmetry": "Bg", "relative_intensity": null, "raman_active": true, "kinetic_energy": "O 99%", "motion": "stretches W–O"}, {"frequency_cm-1": 493, "symmetry": "Bu (⊥ b)", "relative_intensity": 2, "raman_active": false, "kinetic_energy": "O 96%"}, {"frequency_cm-1": 509, "symmetry": "Ag", "relative_intensity": null, "raman_active": true, "kinetic_energy": "O 98%", "motion": "stretches W–O"}, {"frequency_cm-1": 522, "symmetry": "Ag", "relative_intensity": null, "raman_active": true, "kinetic_energy": "O 99%"}, {"frequency_cm-1": 542, "symmetry": "Ag", "relative_intensity": null, "raman_active": true, "kinetic_energy": "O 99%"}, {"frequency_cm-1": 566, "symmetry": "Bu (⊥ b)", "relative_intensity": 2, "raman_active": false, "kinetic_energy": "O 96%"}, {"frequency_cm-1": 606, "symmetry": "Bg", "relative_intensity": null, "raman_active": true, "kinetic_energy": "O 93%", "motion": "stretches W–O"}, {"frequency_cm-1": 625, "symmetry": "Bu (⊥ b)", "relative_intensity": 5, "raman_active": false, "kinetic_energy": "O 96%", "motion": "stretches W–O"}, {"frequency_cm-1": 719, "symmetry": "Bu (⊥ b)", "relative_intensity": 6, "raman_active": false, "kinetic_energy": "O 92%", "motion": "stretches W–O"}, {"frequency_cm-1": 742, "symmetry": "Ag", "relative_intensity": null, "raman_active": true, "kinetic_energy": "O 99%", "motion": "stretches W–O"}, {"frequency_cm-1": 825, "symmetry": "Ag", "relative_intensity": null, "raman_active": true, "kinetic_energy": "O 100%", "motion": "stretches W–O"}]}}, "structure": {"cell": {"a": 12.304, "b": 5.716, "c": 7.526, "beta": 108.02}, "sites": [["Y", "2a", 0, 0, 0], ["Y", "4i", 0.3047, 0, 0.139], ["Y", "4i", 0.3136, 0, 0.6773], ["W", "4h", 0, 0.2175, 0.5], ["O", "4i", 0.0009, 0, 0.294], ["O", "4i", 0.4996, 0, 0.3196], ["O", "8j", 0.1549, 0.2523, 0.0749], ["O", "8j", 0.1637, 0.2563, 0.5832]], "relaxed_in": "r²SCAN+U (U = 3 eV on W)", "starting_structure": "a calculated one from the Alexandria database"}, "ground_state": {"method": "r²SCAN+U", "program": "dft", "energy_above_hull_meV_per_atom": 26, "magnetic_order": "ferromagnetic", "kind_of_order_is_decided_in_this_method": false}, "notes_on_the_results": {"notes": ["For one entry of the Born tensor of the site O4, r²SCAN+U gives −9.01 e and HSE06 gives −1.83 e. So large a difference is rare in our runs, and either calculation's Born charges may be far off, as may any figure that rests on them.", "The mode at 878i cm⁻¹ would give the strongest line if its frequency were real. No line or strength counts as a value, since the structure is unstable.", "The Born charges, as means over directions and each element's atoms, are 3.98 for Y, 4.82 for W and −2.46 for O. A line's dipole needn't follow from the mean Born charges, since their principal values run from 2.98 to 5.03 for Y, from 3.26 to 5.72 for W and from −7.61 to 2.00 for O.", "An imaginary frequency means that in r²SCAN+U the crystal would distort along that vibration. Moving the atoms along the vibration at 878i cm⁻¹ would lower the space group to C2.", "The remaining notes are on the crystal's structure and ground state.", "The lowest calculated mixture of competing phases rests on the fitted energy of W, with which that metal's compounds are usually off by 0.1 eV for each of its atoms, and seldom by over 0.3. Alloys and other metal-rich compounds of W are left out in r²SCAN+U, and one of them might lower the mixture.", "The magnetic order is undecided, since the lowest states are too close to rank with confidence.", "Where a spin is spread over several atoms, as here, the gap in r²SCAN+U was mostly from a tenth to nearly all of HSE06's in our tests."]}, "run_times": {"this_property": ["r²SCAN+U finite-difference Γ-point phonons with their ground state (19 atoms, 108 k-points, spin-polarised): 20 min on 16 vCPUs (AMD EPYC).", "r²SCAN+U single point with Berry-phase polarisation, 34 runs (19 atoms, 245 k-points, spin-polarised): 2.0 to 6.7 min each on 16 vCPUs (AMD EPYC), summing to 2.2 h.", "HSE06 single point (19 atoms, 36 k-points, spin-polarised): 47 s on 16 vCPUs (AMD EPYC).", "HSE06 DFPT permittivity and Born charges with their ground state (19 atoms, 36 k-points, 48-point k-mesh for the field's response in a reduced basis, 12-point k-mesh for the exact exchange in that response, spin-polarised): 2.1 h on 32 vCPUs (AMD EPYC).", "Together these used 109 vCPU-hours."]}}